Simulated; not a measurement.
{"formula": "C28H24N2O4S4", "space_group": "P-1", "property": "refractive index and optical absorption", "method": {"name": "r²SCAN+rVV10 by independent particles, moved to HSE06's gap, without excitons, local fields, phonons or spin–orbit coupling", "program": "dft", "known_error": "In our tests on three crystals of molecules or rare-gas atoms the refractive index was 6 to 9% too high, partly because their relaxed cells are denser than the measured ones."}, "notes": ["Local fields, which are strong in a molecule or a molecular ion, would lower the index most along its bonds, and can halve the birefringence, though they hardly changed a carbonate's.", "The onsets rest on HSE06's gap, which is too narrow in such crystals, and leave out excitons, which lower a real edge and so take back much of that error, or reverse it. In our two tests, that gap lay 0.3 and 0.4 eV above the measured edge of absorption.", "Coordinates of k are in the reciprocal axes of the conventional cell."], "caution": "The crystal's structure or ground state is in some doubt; see the notes after the results.", "structure": {"cell": {"a": 4.697, "b": 11.044, "c": 12.534, "alpha": 72.19, "beta": 85.22, "gamma": 87.68}, "sites": [["C", "2i", 0.0111, 0.3776, 0.4249], ["C", "2i", 0.0487, 0.1821, 0.5935], ["C", "2i", 0.0714, 0.7366, 0.9275], ["C", "2i", 0.1308, 0.1742, 0.1332], ["C", "2i", 0.1718, 0.4812, 0.3333], ["C", "2i", 0.1969, 0.7364, 0.0237], ["C", "2i", 0.2107, 0.2867, 0.5031], ["C", "2i", 0.266, 0.1755, 0.2273], ["C", "2i", 0.3454, 0.9801, 0.651], ["C", "2i", 0.3554, 0.1194, 0.7575], ["C", "2i", 0.3925, 0.6364, 0.0597], ["C", "2i", 0.4156, 0.5566, 0.9931], ["C", "2i", 0.4486, 0.0703, 0.2618], ["C", "2i", 0.4526, 0.989, 0.1978], ["H", "2i", 0.0268, 0.55, 0.2814], ["H", "2i", 0.0731, 0.8738, 0.4446], ["H", "2i", 0.0971, 0.7767, 0.3537], ["H", "2i", 0.1187, 0.6765, 0.6128], ["H", "2i", 0.1404, 0.5788, 0.5259], ["H", "2i", 0.1424, 0.8054, 0.0678], ["H", "2i", 0.2295, 0.249, 0.2676], ["H", "2i", 0.3107, 0.5336, 0.369], ["H", "2i", 0.3098, 0.4407, 0.2778], ["H", "2i", 0.3352, 0.3399, 0.5436], ["H", "2i", 0.3646, 0.2423, 0.4552], ["H", "2i", 0.5149, 0.6236, 0.1319], ["O", "2i", 0.2715, 0.9335, 0.5822], ["O", "2i", 0.2984, 0.2129, 0.7875], ["N", "2i", 0.2403, 0.0945, 0.6665], ["S", "2i", 0.1968, 0.6092, 0.8829], ["S", "2i", 0.2355, 0.0415, 0.0906]], "relaxed_in": "r²SCAN+rVV10", "starting_structure": "a measured one from the Crystallography Open Database"}, "values": {"refractive_index_at_long_wavelengths": 2.09, "electronic_permittivity": 4.56, "refractive_index_at_589_nm": 1.49, "refractive_index_at_589_nm_by_polarisation": {"at 48° from b": 1.06, "at 43° from a": 1.37, "at 19° from c": 2.08}, "birefringence_at_long_wavelengths": 1.073, "birefringence_at_589_nm": 1.023, "abbe_number": null, "onset_of_direct_absorption_at_1_per_μm_eV": 1.94, "onset_above_band_gap_eV": 0.21, "onset_of_direct_absorption_at_10_per_μm_eV": 1.94, "direct_absorption_at_589_nm_per_μm": 43, "efficiency_of_an_ideal_solar_cell_0.5_μm_thick_by_direct_absorption_percent": 16.7}, "ground_state": {"method": "r²SCAN+rVV10", "program": "dft", "energy_above_hull_meV_per_atom": 189, "magnetic_order": "none"}, "notes_on_the_results": {"notes": ["Every transition is moved up by 0.51 eV, which makes the least direct gap 1.94 eV, as in HSE06. The band gap in HSE06 is 1.73 eV, and without phonons nothing is absorbed between the two.", "The transition across r²SCAN+rVV10's least direct gap, at a point near k = (−0.23, 0.04, 0.4), is weak: its Kane energy 2|p|²/m is 0.93 eV, as a mean over polarisations. The first transition at that point whose mean Kane energy is 1 eV or more lies 2.60 eV higher. But absorption is strong just above that gap, so the transition across the least direct gap doesn't describe the edge.", "Some polarisation reaches 1 per μm at 1.94 eV, and each has done so by 3.44 eV. But they don't all reach it at once until 3.83 eV.", "Up to 9 eV, the mean ε₂, smoothed by 0.1 eV, has 5 peaks, of which the lowest in energy and the most prominent are 12 at 2.0 eV, 1.8 at 2.9 eV, 3.0 at 4.6 eV and 2.7 at 8.6 eV.", "Light of 589 nm lies above the direct gap, so the index there is the real part of a complex one, which we haven't tested and which can change fast with the wavelength. The mean index doesn't rise from 656 nm to 486, where it is 3.36 and 1.45, so it has no Abbe number.", "The mean indices, the absorption, its onsets and the efficiency are from n and k averaged over the three principal polarisations, whose permittivities are the eigenvalues of the complex tensor. The electronic permittivity is the mean of those eigenvalues in the static limit, and so needn't be the mean index squared. At 589 nm the three polarisations have indices of 1.06, 1.35 and 2.08, and coefficients 4πk/λ of 127, 2.0 and 0.19 per μm. The principal polarisations aren't all linear here, so their indices differ from those of linear ones, which give the birefringence. The onsets that are given for single polarisations are for linear ones, which needn't be these. Where the polarisations differ much, a real film or powder can be far from their mean, depending on its grains' size and orientation. For the first polarisation, ε₁ is negative, and a flat face would reflect 89% of the light, so the coefficient says how fast light dies away inside the crystal, and not how much of a beam is absorbed. Strong transitions at lower photon energies push at least one polarisation's ε₁ near or below zero there. Local fields and those transitions' lifetimes would move and weaken that resonance, so the values at this wavelength are only rough.", "Sunlight (AM1.5G) offers 21.5 mA/cm² above the band gap of 1.73 eV, of which a film 500 nm thick on a mirror, with no reflection at its front, absorbs 12.7 by direct transitions. With only the radiative loss of a perfect absorber with that gap, a film's efficiency would be 16.7%.", "At photon energies where a polarisation has a negative ε₁ and an ε₂ under 0.05, it reflects light and hardly absorbs it, so its k counts as zero in the absorption, the onsets and the efficiency. That holds for a uniform film, and for these smeared lines, which have no far tails. Lines with tails could absorb much of that light, and so could a film of very fine grains, unless all three ε₁ are negative. Counting that k would raise the efficiency from 16.7 to 19.0%. Part of the solar current comes from photon energies at which a polarisation has a negative ε₁, and a flat face would reflect over 90% of its light. Leaving those k out would lower the efficiency from 16.7 to 14.0%.", "The remaining notes are on the crystal's structure and ground state.", "Its volume ends 8% smaller than in the measured structure from which it began. The calculation leaves out thermal and zero-point expansion.", "In our tests on crystals of molecules, so narrow a gap in r²SCAN+rVV10 was typically 25 to 40% narrower than HSE06's, which may itself be too narrow."]}, "run_times": {"this_property": ["HSE06 single point with band energies (62 atoms, 20 k-points, bands at 5 k-points): 50 s on 32 vCPUs (Intel Xeon).", "r²SCAN+rVV10 single point with independent-particle optics (62 atoms, 36 k-points, 18-point k-mesh for the optics, 247 bands, k·p interpolation between the k-points): 73 s on 16 vCPUs (Intel Xeon).", "r²SCAN+rVV10 single point with independent-particle optics (62 atoms, 36 k-points, 1 k-point for the optics, 74 empty bands): 22 s on 16 vCPUs (AMD EPYC).", "Together these used 52 vCPU-minutes."]}}